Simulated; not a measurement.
{"series": "A molecule breaks one of a surface atom's bonds (the etchant: HF; the surface: amorphous SiO₂ with 4.1 OH per nm²; the site: 3; the bond: to *O (a back bond); the atom's end groups: F₂; the atom's bonds to the solid: 2; the earlier steps: 1 × HF)", "what_changes": "the proton's relay", "about": "These values are gathered from the members' own records, and the series may have further members that aren't given here. A pair of members is compared in the methods that have both. The methods disagree on it if two put it in opposite orders, each by more than any stated margin, and it's otherwise too close to tell if one is within that margin. Signs are counted likewise. A percentage is null where the mean size is within the margin. Agreement between methods doesn't show that they're right.", "quantities": [{"quantity": "the barrier from the lowest earlier minimum on the surface to the saddle, in eV", "methods_and_checks": ["Plane-wave PAW DFT on slabs in the DFT code, with no zero-point terms. A learned potential proposed the structures, r²SCAN+rVV10 converged them, and any other method is a single point on those. Where 17 saddles from the same search were set against experiments, mostly for small molecules on silicon and metals, r²SCAN+rVV10's energy from the gas was off by 0.38 eV on average (70% of their mean size), and too low in 16. Against seven measured activation energies of eliminations from silanes, halodisilanes and germanes in the gas, r²SCAN+rVV10 with zero-point terms was off by 0.18 eV on average (8%), and missed our mark on the changes between like reactions (0.28 eV off, or about 100% of their mean size). On those molecules ωB97M-V (7%) and CCSD(T) (5%) met our marks. The highest step of one atom's removal didn't predict the measured activation energies of eight whole etches of Si and SiO₂, and missed our mark. Three of those, all by halogens or their atoms, had a stage for which no path to a stable product was found, and the other five were off by 0.8 eV on average (about 80%). RPBE has no dispersion term, so can put a state that dispersion binds, as it does a large adsorbed molecule, far too high. The methods' agreement is therefore also counted without it. A value “on a cluster” is a hybrid's on the slab, corrected to the named method on a cluster that is cut from it, and so isn't independent of that hybrid's."], "members": [{"member": "HF", "note": "Its own record lists a doubt.", "r²SCAN+rVV10": 1.27, "CCSD(T) on a cluster": 1.51, "HSE06-D3(BJ)": 1.44, "rev-vdW-DF2": 1.32, "RPBE": 1.47, "ωB97M-V": 1.38}, {"member": "H₂O", "note": "Its own record lists a doubt.", "r²SCAN+rVV10": 0.77, "CCSD(T) on a cluster": 0.98, "HSE06-D3(BJ)": 0.89, "rev-vdW-DF2": 0.84, "RPBE": 1.09, "ωB97M-V": 0.87}, {"member": "NH₃", "note": "Its own record lists a doubt. In its adsorbed complex a proton is shared or has passed to a base.", "r²SCAN+rVV10": 0.64, "CCSD(T) on a cluster": 0.58, "HSE06-D3(BJ)": 0.72, "rev-vdW-DF2": 0.76, "RPBE": 0.92, "ωB97M-V": 0.56}, {"member": "a group of the surface", "note": "Its own record lists a doubt.", "r²SCAN+rVV10": 1.75, "CCSD(T) on a cluster": 1.93, "HSE06-D3(BJ)": 1.88, "rev-vdW-DF2": 1.76, "RPBE": 1.97, "ωB97M-V": 1.78}, {"member": "none", "note": "Its own record lists a doubt.", "r²SCAN+rVV10": 1.46, "CCSD(T) on a cluster": 1.63, "HSE06-D3(BJ)": 1.55, "rev-vdW-DF2": 1.45, "RPBE": 1.47, "ωB97M-V": 1.51}], "agreement": {"margin": 0.03, "all methods but CCSD(T) on a cluster and RPBE": {"on_each_member's_sign": {"agree": 5, "disagree": 0}, "on_each_pair's_order": {"agree": 10, "disagree": 0}}, "all methods": {"on_each_member's_sign": {"agree": 5, "disagree": 0}, "on_each_pair's_order": {"agree": 9, "disagree": 0, "too_close_to_tell": 1}}, "HSE06-D3(BJ) against r²SCAN+rVV10": {"on_each_member's_sign": {"agree": 5, "disagree": 0}, "on_each_pair's_order": {"agree": 10, "disagree": 0}, "mean_difference": 0.118, "mean_absolute_difference_as_percent_of_the_mean_size": 10.0, "mean_absolute_difference_in_changes_between_members_as_percent_of_their_mean_size": 7.6}, "rev-vdW-DF2 against r²SCAN+rVV10": {"on_each_member's_sign": {"agree": 5, "disagree": 0}, "on_each_pair's_order": {"agree": 10, "disagree": 0}, "mean_difference": 0.048, "mean_absolute_difference_as_percent_of_the_mean_size": 4.4, "mean_absolute_difference_in_changes_between_members_as_percent_of_their_mean_size": 11.0}, "ωB97M-V against r²SCAN+rVV10": {"on_each_member's_sign": {"agree": 5, "disagree": 0}, "on_each_pair's_order": {"agree": 10, "disagree": 0}, "mean_difference": 0.042, "mean_absolute_difference_as_percent_of_the_mean_size": 6.3, "mean_absolute_difference_in_changes_between_members_as_percent_of_their_mean_size": 15.5}, "CCSD(T) on a cluster against r²SCAN+rVV10": {"on_each_member's_sign": {"agree": 5, "disagree": 0}, "on_each_pair's_order": {"agree": 10, "disagree": 0}, "mean_difference": 0.148, "mean_absolute_difference_as_percent_of_the_mean_size": 14.6, "mean_absolute_difference_in_changes_between_members_as_percent_of_their_mean_size": 22.0}, "RPBE against r²SCAN+rVV10": {"on_each_member's_sign": {"agree": 5, "disagree": 0}, "on_each_pair's_order": {"agree": 9, "disagree": 0, "too_close_to_tell": 1}, "mean_difference": 0.206, "mean_absolute_difference_as_percent_of_the_mean_size": 17.5, "mean_absolute_difference_in_changes_between_members_as_percent_of_their_mean_size": 24.1}}}, {"quantity": "the largest rise on the whole way from the reactants to the products, any desorption included, in eV", "methods_and_checks": ["Plane-wave PAW DFT on slabs in the DFT code, with no zero-point terms. A learned potential proposed the structures, r²SCAN+rVV10 converged them, and any other method is a single point on those. Where 17 saddles from the same search were set against experiments, mostly for small molecules on silicon and metals, r²SCAN+rVV10's energy from the gas was off by 0.38 eV on average (70% of their mean size), and too low in 16. Against seven measured activation energies of eliminations from silanes, halodisilanes and germanes in the gas, r²SCAN+rVV10 with zero-point terms was off by 0.18 eV on average (8%), and missed our mark on the changes between like reactions (0.28 eV off, or about 100% of their mean size). On those molecules ωB97M-V (7%) and CCSD(T) (5%) met our marks. The highest step of one atom's removal didn't predict the measured activation energies of eight whole etches of Si and SiO₂, and missed our mark. Three of those, all by halogens or their atoms, had a stage for which no path to a stable product was found, and the other five were off by 0.8 eV on average (about 80%). RPBE has no dispersion term, so can put a state that dispersion binds, as it does a large adsorbed molecule, far too high. The methods' agreement is therefore also counted without it. A value “on a cluster” is a hybrid's on the slab, corrected to the named method on a cluster that is cut from it, and so isn't independent of that hybrid's."], "members": [{"member": "HF", "note": "Its own record lists a doubt.", "r²SCAN+rVV10": 1.27, "CCSD(T) on a cluster": 1.51, "HSE06-D3(BJ)": 1.44, "rev-vdW-DF2": 1.32, "RPBE": 1.47, "ωB97M-V": 1.38}, {"member": "H₂O", "note": "Its own record lists a doubt.", "r²SCAN+rVV10": 0.77, "CCSD(T) on a cluster": 0.98, "HSE06-D3(BJ)": 0.89, "rev-vdW-DF2": 0.84, "RPBE": 1.09, "ωB97M-V": 0.87}, {"member": "NH₃", "note": "Its own record lists a doubt. In its adsorbed complex a proton is shared or has passed to a base. It includes the relay's own desorption. In r²SCAN+rVV10 its surface after the step lies 0.25 eV above the lowest product found, so a better way to the gas may need up to that much less.", "r²SCAN+rVV10": 1.27, "CCSD(T) on a cluster": 1.06, "HSE06-D3(BJ)": 1.25, "rev-vdW-DF2": 1.29, "RPBE": 0.92, "ωB97M-V": 1.11}, {"member": "a group of the surface", "note": "Its own record lists a doubt.", "r²SCAN+rVV10": 1.75, "CCSD(T) on a cluster": 1.93, "HSE06-D3(BJ)": 1.88, "rev-vdW-DF2": 1.76, "RPBE": 1.97, "ωB97M-V": 1.78}, {"member": "none", "note": "Its own record lists a doubt.", "r²SCAN+rVV10": 1.46, "CCSD(T) on a cluster": 1.63, "HSE06-D3(BJ)": 1.55, "rev-vdW-DF2": 1.45, "RPBE": 1.47, "ωB97M-V": 1.51}], "agreement": {"margin": 0.03, "all methods but CCSD(T) on a cluster and RPBE": {"on_each_member's_sign": {"agree": 5, "disagree": 0}, "on_each_pair's_order": {"agree": 9, "disagree": 0, "too_close_to_tell": 1}}, "all methods": {"on_each_member's_sign": {"agree": 5, "disagree": 0}, "on_each_pair's_order": {"agree": 7, "disagree": 1, "too_close_to_tell": 2}}, "HSE06-D3(BJ) against r²SCAN+rVV10": {"on_each_member's_sign": {"agree": 5, "disagree": 0}, "on_each_pair's_order": {"agree": 9, "disagree": 0, "too_close_to_tell": 1}, "mean_difference": 0.098, "mean_absolute_difference_as_percent_of_the_mean_size": 8.1, "mean_absolute_difference_in_changes_between_members_as_percent_of_their_mean_size": 19.5}, "rev-vdW-DF2 against r²SCAN+rVV10": {"on_each_member's_sign": {"agree": 5, "disagree": 0}, "on_each_pair's_order": {"agree": 9, "disagree": 0, "too_close_to_tell": 1}, "mean_difference": 0.028, "mean_absolute_difference_as_percent_of_the_mean_size": 2.5, "mean_absolute_difference_in_changes_between_members_as_percent_of_their_mean_size": 9.3}, "ωB97M-V against r²SCAN+rVV10": {"on_each_member's_sign": {"agree": 5, "disagree": 0}, "on_each_pair's_order": {"agree": 9, "disagree": 0, "too_close_to_tell": 1}, "mean_difference": 0.026, "mean_absolute_difference_as_percent_of_the_mean_size": 6.9, "mean_absolute_difference_in_changes_between_members_as_percent_of_their_mean_size": 28.4}, "CCSD(T) on a cluster against r²SCAN+rVV10": {"on_each_member's_sign": {"agree": 5, "disagree": 0}, "on_each_pair's_order": {"agree": 9, "disagree": 0, "too_close_to_tell": 1}, "mean_difference": 0.118, "mean_absolute_difference_as_percent_of_the_mean_size": 15.5, "mean_absolute_difference_in_changes_between_members_as_percent_of_their_mean_size": 43.7}, "RPBE against r²SCAN+rVV10": {"on_each_member's_sign": {"agree": 5, "disagree": 0}, "on_each_pair's_order": {"agree": 7, "disagree": 1, "too_close_to_tell": 2}, "mean_difference": 0.08, "mean_absolute_difference_as_percent_of_the_mean_size": 16.9, "mean_absolute_difference_in_changes_between_members_as_percent_of_their_mean_size": 72.1}}}, {"quantity": "the saddle's energy from the gas, in eV", "methods_and_checks": ["Plane-wave PAW DFT on slabs in the DFT code, with no zero-point terms. A learned potential proposed the structures, r²SCAN+rVV10 converged them, and any other method is a single point on those. Where 17 saddles from the same search were set against experiments, mostly for small molecules on silicon and metals, r²SCAN+rVV10's energy from the gas was off by 0.38 eV on average (70% of their mean size), and too low in 16. Against seven measured activation energies of eliminations from silanes, halodisilanes and germanes in the gas, r²SCAN+rVV10 with zero-point terms was off by 0.18 eV on average (8%), and missed our mark on the changes between like reactions (0.28 eV off, or about 100% of their mean size). On those molecules ωB97M-V (7%) and CCSD(T) (5%) met our marks. The highest step of one atom's removal didn't predict the measured activation energies of eight whole etches of Si and SiO₂, and missed our mark. Three of those, all by halogens or their atoms, had a stage for which no path to a stable product was found, and the other five were off by 0.8 eV on average (about 80%). RPBE has no dispersion term, so can put a state that dispersion binds, as it does a large adsorbed molecule, far too high. The methods' agreement is therefore also counted without it. A value “on a cluster” is a hybrid's on the slab, corrected to the named method on a cluster that is cut from it, and so isn't independent of that hybrid's."], "members": [{"member": "HF", "note": "Its own record lists a doubt.", "r²SCAN+rVV10": -0.01, "CCSD(T) on a cluster": 0.44, "HSE06-D3(BJ)": 0.27, "rev-vdW-DF2": 0.13, "RPBE": 0.81, "ωB97M-V": 0.27}, {"member": "H₂O", "note": "Its own record lists a doubt.", "r²SCAN+rVV10": -0.64, "CCSD(T) on a cluster": -0.23, "HSE06-D3(BJ)": -0.41, "rev-vdW-DF2": -0.45, "RPBE": 0.37, "ωB97M-V": -0.38}, {"member": "NH₃", "note": "Its own record lists a doubt. In its adsorbed complex a proton is shared or has passed to a base.", "r²SCAN+rVV10": -1.04, "CCSD(T) on a cluster": -0.78, "HSE06-D3(BJ)": -0.83, "rev-vdW-DF2": -0.84, "RPBE": -0.01, "ωB97M-V": -0.88}, {"member": "a group of the surface", "note": "Its own record lists a doubt.", "r²SCAN+rVV10": 0.95, "CCSD(T) on a cluster": 1.22, "HSE06-D3(BJ)": 1.15, "rev-vdW-DF2": 1.03, "RPBE": 1.57, "ωB97M-V": 1.05}, {"member": "none", "note": "Its own record lists a doubt.", "r²SCAN+rVV10": 0.7, "CCSD(T) on a cluster": 0.98, "HSE06-D3(BJ)": 0.87, "rev-vdW-DF2": 0.76, "RPBE": 1.14, "ωB97M-V": 0.85}], "agreement": {"margin": 0.03, "all methods but CCSD(T) on a cluster and RPBE": {"on_each_member's_sign": {"agree": 4, "disagree": 0, "too_close_to_tell": 1}, "on_each_pair's_order": {"agree": 10, "disagree": 0}}, "all methods": {"on_each_member's_sign": {"agree": 2, "disagree": 1, "too_close_to_tell": 2}, "on_each_pair's_order": {"agree": 10, "disagree": 0}}, "HSE06-D3(BJ) against r²SCAN+rVV10": {"on_each_member's_sign": {"agree": 4, "disagree": 0, "too_close_to_tell": 1}, "on_each_pair's_order": {"agree": 10, "disagree": 0}, "mean_difference": 0.218, "mean_absolute_difference_as_percent_of_the_mean_size": 32.6, "mean_absolute_difference_in_changes_between_members_as_percent_of_their_mean_size": 4.7}, "rev-vdW-DF2 against r²SCAN+rVV10": {"on_each_member's_sign": {"agree": 4, "disagree": 0, "too_close_to_tell": 1}, "on_each_pair's_order": {"agree": 10, "disagree": 0}, "mean_difference": 0.134, "mean_absolute_difference_as_percent_of_the_mean_size": 20.1, "mean_absolute_difference_in_changes_between_members_as_percent_of_their_mean_size": 7.3}, "ωB97M-V against r²SCAN+rVV10": {"on_each_member's_sign": {"agree": 4, "disagree": 0, "too_close_to_tell": 1}, "on_each_pair's_order": {"agree": 10, "disagree": 0}, "mean_difference": 0.19, "mean_absolute_difference_as_percent_of_the_mean_size": 28.4, "mean_absolute_difference_in_changes_between_members_as_percent_of_their_mean_size": 8.8}, "CCSD(T) on a cluster against r²SCAN+rVV10": {"on_each_member's_sign": {"agree": 4, "disagree": 0, "too_close_to_tell": 1}, "on_each_pair's_order": {"agree": 10, "disagree": 0}, "mean_difference": 0.334, "mean_absolute_difference_as_percent_of_the_mean_size": 50.0, "mean_absolute_difference_in_changes_between_members_as_percent_of_their_mean_size": 9.8}, "RPBE against r²SCAN+rVV10": {"on_each_member's_sign": {"agree": 2, "disagree": 1, "too_close_to_tell": 2}, "on_each_pair's_order": {"agree": 10, "disagree": 0}, "mean_difference": 0.784, "mean_absolute_difference_as_percent_of_the_mean_size": 117.4, "mean_absolute_difference_in_changes_between_members_as_percent_of_their_mean_size": 29.5}}}, {"quantity": "the adsorption energy, in eV", "methods_and_checks": ["Plane-wave PAW DFT on slabs in the DFT code, with no zero-point terms. A learned potential proposed the structures, r²SCAN+rVV10 converged them, and any other method is a single point on those. Where 17 saddles from the same search were set against experiments, mostly for small molecules on silicon and metals, r²SCAN+rVV10's energy from the gas was off by 0.38 eV on average (70% of their mean size), and too low in 16. Against seven measured activation energies of eliminations from silanes, halodisilanes and germanes in the gas, r²SCAN+rVV10 with zero-point terms was off by 0.18 eV on average (8%), and missed our mark on the changes between like reactions (0.28 eV off, or about 100% of their mean size). On those molecules ωB97M-V (7%) and CCSD(T) (5%) met our marks. The highest step of one atom's removal didn't predict the measured activation energies of eight whole etches of Si and SiO₂, and missed our mark. Three of those, all by halogens or their atoms, had a stage for which no path to a stable product was found, and the other five were off by 0.8 eV on average (about 80%). RPBE has no dispersion term, so can put a state that dispersion binds, as it does a large adsorbed molecule, far too high. The methods' agreement is therefore also counted without it. A value “on a cluster” is a hybrid's on the slab, corrected to the named method on a cluster that is cut from it, and so isn't independent of that hybrid's."], "members": [{"member": "HF", "note": "Its own record lists a doubt.", "r²SCAN+rVV10": -1.28, "CCSD(T) on a cluster": -1.08, "HSE06-D3(BJ)": -1.17, "rev-vdW-DF2": -1.19, "ωB97M-V": -1.11}, {"member": "H₂O", "note": "Its own record lists a doubt.", "r²SCAN+rVV10": -1.41, "CCSD(T) on a cluster": -1.21, "HSE06-D3(BJ)": -1.3, "rev-vdW-DF2": -1.29, "RPBE": -0.72, "ωB97M-V": -1.25}, {"member": "NH₃", "note": "Its own record lists a doubt. In its adsorbed complex a proton is shared or has passed to a base.", "r²SCAN+rVV10": -1.68, "CCSD(T) on a cluster": -1.36, "HSE06-D3(BJ)": -1.55, "rev-vdW-DF2": -1.61, "RPBE": -0.92, "ωB97M-V": -1.44}, {"member": "a group of the surface", "note": "Its own record lists a doubt.", "r²SCAN+rVV10": -0.8, "CCSD(T) on a cluster": -0.71, "HSE06-D3(BJ)": -0.74, "rev-vdW-DF2": -0.73, "RPBE": -0.4, "ωB97M-V": -0.73}, {"member": "none", "note": "Its own record lists a doubt.", "r²SCAN+rVV10": -0.76, "CCSD(T) on a cluster": -0.65, "HSE06-D3(BJ)": -0.68, "rev-vdW-DF2": -0.69}]}, {"quantity": "the reaction energy, in eV", "methods_and_checks": ["Plane-wave PAW DFT on slabs in the DFT code, with no zero-point terms. A learned potential proposed the structures, r²SCAN+rVV10 converged them, and any other method is a single point on those. Where 17 saddles from the same search were set against experiments, mostly for small molecules on silicon and metals, r²SCAN+rVV10's energy from the gas was off by 0.38 eV on average (70% of their mean size), and too low in 16. Against seven measured activation energies of eliminations from silanes, halodisilanes and germanes in the gas, r²SCAN+rVV10 with zero-point terms was off by 0.18 eV on average (8%), and missed our mark on the changes between like reactions (0.28 eV off, or about 100% of their mean size). On those molecules ωB97M-V (7%) and CCSD(T) (5%) met our marks. The highest step of one atom's removal didn't predict the measured activation energies of eight whole etches of Si and SiO₂, and missed our mark. Three of those, all by halogens or their atoms, had a stage for which no path to a stable product was found, and the other five were off by 0.8 eV on average (about 80%). RPBE has no dispersion term, so can put a state that dispersion binds, as it does a large adsorbed molecule, far too high. The methods' agreement is therefore also counted without it. A value “on a cluster” is a hybrid's on the slab, corrected to the named method on a cluster that is cut from it, and so isn't independent of that hybrid's. A relay comes back unchanged, so it can't change this energy. Any differences here only show which forms of the surface and the product each case's search found."], "members": [{"member": "HF", "note": "Its own record lists a doubt. It's to the lowest product found, which is at another bond or site than the path. The path's own is -0.60 eV in r²SCAN+rVV10.", "CCSD(T) on a cluster": -0.54, "HSE06-D3(BJ)": -0.56, "rev-vdW-DF2": -0.58, "RPBE": -0.44, "ωB97M-V": -0.58}, {"member": "H₂O", "note": "Its own record lists a doubt.", "r²SCAN+rVV10": -0.64, "CCSD(T) on a cluster": -0.55, "HSE06-D3(BJ)": -0.6, "rev-vdW-DF2": -0.62, "RPBE": -0.68, "ωB97M-V": -0.58}, {"member": "NH₃", "note": "Its own record lists a doubt. In its adsorbed complex a proton is shared or has passed to a base. It's to the lowest product found. The path's own is -0.41 eV in r²SCAN+rVV10.", "CCSD(T) on a cluster": -0.54, "HSE06-D3(BJ)": -0.56, "rev-vdW-DF2": -0.58, "RPBE": -0.44, "ωB97M-V": -0.58}, {"member": "a group of the surface", "note": "Its own record lists a doubt.", "r²SCAN+rVV10": -0.63, "CCSD(T) on a cluster": -0.54, "HSE06-D3(BJ)": -0.5, "rev-vdW-DF2": -0.52, "RPBE": -0.39, "ωB97M-V": -0.58}, {"member": "none", "note": "Its own record lists a doubt. It's to the lowest product found, which is at another bond or site than the path. The path's own is -0.60 eV in r²SCAN+rVV10.", "CCSD(T) on a cluster": -0.54, "HSE06-D3(BJ)": -0.56, "rev-vdW-DF2": -0.58, "RPBE": -0.44, "ωB97M-V": -0.58}]}]}